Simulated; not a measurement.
{"material": "amorphous Zr₆₃Si₂₉Ti₈ oxide", "family": "optical oxide films and glasses", "design": {"base": "Zr", "second": "Ti", "second_percent": 8, "third": "Si", "third_percent": 29, "fourth": null, "fourth_percent": 0}, "nominal_atomic_percent": {"O": 66.67, "Si": 9.67, "Ti": 2.67, "Zr": 21.0}, "method": "One cell of this glass, which learned potentials quenched from the melt and DFT then relaxed. One cell's values scatter about the glass's. Springs kept the hot anions from pairing. So fast a quench leaves more disorder than a real glass has, and the composition may really crystallise or unmix. VASP then calculated the cells in r²SCAN+rVV10 at one k-point, without spin. A cell counts as relaxed if no force is over 0.15 eV/Å. A learned potential proposes how the ions follow a strain or a field, and directions in which it slides are pinned. That can leave one cell's modulus a fifth too high. The moduli are Voigt's averages, an upper bound. Neighbours are counted within 1.32 times the cation's usual distance to its three nearest anions, and their means are over the cations. The mean bond length averages each kind of bond's median. The formation energy is from the elements' crystals and molecules, whose runs had their own cutoff and k-meshes, with no correction. The electrons' responses are plain r²SCAN's. The spectrum is of independent electrons on a finer mesh, with the empty bands raised by HSE06's shift. Tauc's line is fitted where α is 30,000 to 200,000 per cm, and no gap is given where it ends well below the cells' lowest transitions. The index is at 633 nm, from ε∞ in a finite field, with that spectrum's dispersion.", "check_against_measurements": {"summary": "Against measurements on dense films and bulk glasses of oxides and oxynitrides, this method's mean error, and its root-mean-square error in a change, were: density 1% low and 5% (45 cases); Young's modulus 18% low and 21% (29 cases); index 1% high and 3% (34 cases); dielectric constant κ 3% low and 37% (76 cases); Tauc gap 13% low and 23% (31 cases, and 1 with no value). Over amorphous materials of all sorts, they were 1% high and 2% for 50 bond lengths, and 1% high and 13% for 53 coordination numbers. No formation energy or thermal conductivity was compared.", "properties": {"density": {"bar": "met", "least_change_taken_as_resolved": "12%"}, "Young's modulus": {"bar": "missed, with an error in a change of 21% (23% among films), against a bar of 11% and 64% for predicting no change", "least_change_taken_as_resolved": "26%"}, "refractive index": {"bar": "missed, with an error in a change of 4.1% among films, against a bar of 3.5% and 19% for predicting no change", "least_change_taken_as_resolved": "7%"}, "dielectric constant κ": {"bar": "missed, with an error in a change of 37% (45% among films), against a bar of 15% and 90% for predicting no change", "least_change_taken_as_resolved": "57%"}, "Tauc gap": {"bar": "missed, with an error in a change of 23%, against a bar of 9% and 39% for predicting no change", "least_change_taken_as_resolved": "26%"}, "mean bond length": {"bar": "missed, with an error in a change of 2.7% among films, against a bar of 2% and 22% for predicting no change", "least_change_taken_as_resolved": "4%"}, "mean coordination number": {"bar": "missed, with an error in a change of 13% (15% among films), against a bar of 10% and 69% for predicting no change", "least_change_taken_as_resolved": "17%"}}}, "known_limit": "In the comparison with measurements, five of nine films with much La or Zr had a calculated κ of 1.6 to 1.8 times the measured one, though two of LaLuO₃ had a third too little. So a rise in κ that comes from adding either may not be real.", "atoms_in_the_cell": {"O": 66, "Si": 10, "Ti": 2, "Zr": 21}, "density_g_per_cm3": 4.446, "youngs_modulus_gpa": 105.424, "mean_coordination": 5.636, "mean_bond_length_angstrom": 2.019, "formation_energy_ev_per_atom": -3.395, "static_dielectric_constant": 16.026, "refractive_index": 1.994, "tauc_gap_ev": 4.796, "bulk_modulus_gpa": 86.188, "shear_modulus_gpa": 40.669, "electronic_dielectric_constant": 3.857, "hse06_gap_between_levels_at_gamma_ev": 4.929, "failures": [], "structure_from_the_learned_potential": {"cubic_cell_side_angstrom": 10.797, "positions_angstrom": {"O": [[0.85, 0.402, 10.259], [4.661, 4.656, 7.747], [9.591, 8.237, 6.799], [3.978, 9.591, 2.605], [5.697, 3.652, 2.069], [5.16, 3.061, 9.744], [6.389, 9.692, 4.176], [1.575, 9.468, 7.023], [8.504, 7.098, 1.252], [2.586, 2.793, 2.445], [5.667, 6.106, 5.808], [0.078, 2.994, 9.481], [8.985, 10.41, 4.397], [1.641, 1.524, 8.047], [7.27, 3.123, 7.783], [9.785, 1.891, 5.097], [3.785, 8.496, 8.143], [7.677, 3.774, 4.572], [8.779, 4.43, 2.019], [5.926, 8.647, 6.39], [7.685, 10.007, 1.997], [4.385, 4.441, 3.882], [8.534, 6.046, 5.574], [7.086, 6.228, 8.028], [6.027, 7.968, 1.993], [1.304, 6.78, 9.785], [7.17, 1.164, 5.399], [4.008, 1.201, 6.785], [10.486, 4.185, 3.925], [2.418, 2.355, 10.597], [7.409, 1.872, 2.458], [9.956, 1.957, 1.652], [3.593, 9.715, 5.693], [10.138, 9.799, 1.154], [9.022, 0.369, 7.114], [10.781, 6.658, 2.334], [1.424, 8.759, 0.407], [6.755, 0.453, 10.688], [6.576, 8.261, 10.414], [4.312, 7.156, 3.77], [2.815, 7.066, 6.192], [5.49, 3.467, 5.875], [10.699, 6.943, 4.776], [3.479, 7.201, 1.391], [4.77, 1.026, 1.477], [6.254, 5.757, 0.619], [1.934, 1.369, 4.569], [6.782, 5.953, 3.328], [8.215, 8.027, 3.813], [4.476, 6.576, 9.607], [9.155, 0.135, 9.624], [4.098, 9.558, 10.583], [2.362, 3.863, 5.915], [9.728, 8.3, 9.554], [8.121, 2.514, 10.506], [1.656, 0.121, 1.962], [3.583, 4.556, 0.722], [1.898, 8.131, 3.4], [9.898, 5.495, 10.243], [4.786, 1.143, 4.265], [10.618, 5.761, 7.195], [7.476, 9.244, 8.297], [0.906, 4.168, 0.989], [6.123, 0.706, 7.848], [2.476, 4.495, 8.983], [2.028, 5.539, 3.85]], "Si": [[3.387, 8.095, 2.761], [1.255, 1.817, 9.575], [7.898, 9.594, 3.539], [0.862, 10.241, 0.773], [1.015, 6.779, 3.602], [8.744, 0.756, 5.554], [9.882, 6.795, 6.191], [2.926, 8.578, 6.737], [2.357, 3.495, 0.966], [6.935, 7.213, 0.815]], "Ti": [[9.189, 9.376, 8.222], [4.137, 4.783, 9.538]], "Zr": [[5.524, 10.661, 5.907], [3.741, 5.315, 5.627], [8.746, 0.5, 0.808], [7.816, 1.296, 8.687], [1.528, 3.505, 4.193], [9.761, 3.702, 0.428], [2.183, 0.539, 6.41], [6.111, 2.357, 0.655], [6.213, 7.581, 4.498], [8.85, 6.032, 3.274], [3.059, 7.954, 10.133], [7.074, 4.828, 6.538], [10.457, 7.426, 0.292], [3.239, 0.787, 2.91], [5.569, 9.85, 1.0], [4.935, 5.596, 2.181], [0.599, 5.132, 8.895], [9.047, 2.781, 3.416], [5.918, 2.831, 3.966], [5.159, 2.61, 7.672], [6.021, 7.804, 8.35]]}}, "structure_relaxed_by_dft": {"cubic_cell_side_angstrom": 10.773, "positions_angstrom": {"O": [[0.849, 0.389, 10.256], [4.696, 4.669, 7.728], [9.559, 8.228, 6.779], [3.988, 9.57, 2.614], [5.704, 3.646, 2.058], [5.139, 3.05, 9.717], [6.399, 9.66, 4.178], [1.528, 9.445, 7.022], [8.485, 7.06, 1.243], [2.573, 2.8, 2.441], [5.656, 6.082, 5.799], [0.078, 2.979, 9.465], [8.998, 10.398, 4.368], [1.645, 1.518, 8.041], [7.245, 3.09, 7.784], [9.823, 1.891, 5.088], [3.761, 8.499, 8.133], [7.678, 3.77, 4.566], [8.746, 4.401, 2.013], [5.9, 8.635, 6.383], [7.654, 9.983, 1.984], [4.379, 4.422, 3.865], [8.486, 6.048, 5.561], [7.091, 6.238, 8.016], [6.009, 7.927, 1.989], [1.298, 6.761, 9.75], [7.185, 1.171, 5.365], [3.962, 1.214, 6.715], [10.452, 4.206, 3.905], [2.415, 2.348, 10.584], [7.404, 1.856, 2.452], [9.953, 1.957, 1.641], [3.555, 9.699, 5.685], [10.1, 9.779, 1.18], [9.017, 0.376, 7.097], [10.762, 6.635, 2.326], [1.406, 8.725, 0.423], [6.739, 0.448, 10.634], [6.571, 8.251, 10.392], [4.31, 7.141, 3.788], [2.78, 7.053, 6.194], [5.488, 3.437, 5.868], [10.671, 6.918, 4.769], [3.465, 7.18, 1.401], [4.764, 1.024, 1.462], [6.227, 5.73, 0.59], [1.948, 1.38, 4.543], [6.771, 5.926, 3.322], [8.222, 8.004, 3.791], [4.484, 6.591, 9.579], [9.159, 0.152, 9.607], [4.075, 9.539, 10.572], [2.371, 3.867, 5.917], [9.686, 8.29, 9.549], [8.091, 2.501, 10.487], [1.644, 0.111, 1.986], [3.582, 4.554, 0.721], [1.894, 8.118, 3.407], [9.876, 5.475, 10.197], [4.799, 1.136, 4.238], [10.576, 5.736, 7.17], [7.463, 9.289, 8.286], [0.898, 4.182, 0.971], [6.064, 0.697, 7.785], [2.506, 4.482, 8.965], [2.034, 5.524, 3.844]], "Si": [[3.386, 8.079, 2.773], [1.251, 1.802, 9.568], [7.902, 9.571, 3.523], [0.851, 10.207, 0.797], [1.012, 6.764, 3.596], [8.757, 0.764, 5.537], [9.842, 6.78, 6.177], [2.89, 8.568, 6.736], [2.349, 3.504, 0.965], [6.919, 7.181, 0.803]], "Ti": [[9.185, 9.363, 8.208], [4.167, 4.795, 9.516]], "Zr": [[5.5, 10.646, 5.877], [3.727, 5.335, 5.596], [8.729, 0.504, 0.809], [7.76, 1.248, 8.675], [1.516, 3.49, 4.202], [9.723, 3.699, 0.413], [2.133, 0.537, 6.39], [6.095, 2.361, 0.64], [6.226, 7.555, 4.504], [8.84, 5.995, 3.279], [3.036, 7.932, 10.116], [7.052, 4.798, 6.559], [10.421, 7.39, 0.296], [3.241, 0.791, 2.896], [5.559, 9.821, 0.995], [4.925, 5.58, 2.181], [0.619, 5.109, 8.856], [9.039, 2.764, 3.407], [5.925, 2.826, 3.952], [5.095, 2.595, 7.647], [6.01, 7.808, 8.334]]}}, "run_times": ["melt and quench on the learned potential PET-MAD-S 1.6 (with VASP's single points, to correct its pressure), 6 runs (99 to 102 atoms): 7,340 to 8,301 s each on 4 vCPUs (AMD EPYC).", "r²SCAN+rVV10 relaxation in VASP, 6 runs (99 to 102 atoms): 420 to 1,810 s each on 16 vCPUs (AMD EPYC, Intel Xeon).", "r²SCAN response to a field in VASP, 4 runs (99 to 102 atoms): 1,291 to 2,458 s each on 16 vCPUs (AMD EPYC, Intel Xeon).", "r²SCAN+rVV10 force constants in VASP, 4 runs (99 to 102 atoms): 514 to 692 s each on 16 vCPUs (AMD EPYC, Intel Xeon).", "r²SCAN+rVV10 elastic constants in VASP, 6 runs (99 to 102 atoms): 1,126 to 1,394 s each on 16 vCPUs (AMD EPYC, Intel Xeon).", "HSE06 levels in VASP, 4 runs (99 to 102 atoms): 257 to 290 s each on 16 vCPUs (AMD EPYC).", "r²SCAN optical spectrum in VASP, 4 runs (99 to 102 atoms): 538 to 1,188 s each on 16 vCPUs (AMD EPYC, Intel Xeon)."]}